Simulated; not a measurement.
{"material": "amorphous Si₅₃Mg₂₃Y₁₉B₅ oxide", "family": "silicate glasses and oxynitrides", "design": {"base": "Si", "second": "Mg", "second_percent": 23, "third": "Y", "third_percent": 19, "fourth": "B", "fourth_percent": 5, "nitrogen": 0}, "nominal_atomic_percent": {"B": 1.89, "Mg": 8.68, "O": 62.26, "Si": 20.0, "Y": 7.17}, "method": "One cell of this glass, which learned potentials quenched from the melt and DFT then relaxed. One cell's values scatter about the glass's. Springs kept the hot anions from pairing. So fast a quench leaves more disorder than a real glass has, and the composition may really crystallise or unmix. VASP then calculated the cells in r²SCAN+rVV10 at one k-point, without spin. A cell counts as relaxed if no force is over 0.15 eV/Å. A learned potential proposes how the ions follow a strain or a field, and directions in which it slides are pinned. That can leave one cell's modulus a fifth too high. The moduli are Voigt's averages, an upper bound. Neighbours are counted within 1.32 times the cation's usual distance to its three nearest anions, and their means are over the cations. The mean bond length averages each kind of bond's median. The formation energy is from the elements' crystals and molecules, whose runs had their own cutoff and k-meshes, with no correction. The electrons' responses are plain r²SCAN's. The spectrum is of independent electrons on a finer mesh, with the empty bands raised by HSE06's shift. Tauc's line is fitted where α is 30,000 to 200,000 per cm, and no gap is given where it ends well below the cells' lowest transitions. The index is at 633 nm, from ε∞ in a finite field, with that spectrum's dispersion.", "check_against_measurements": {"summary": "Against measurements on dense films and bulk glasses of oxides and oxynitrides, this method's mean error, and its root-mean-square error in a change, were: density 1% low and 5% (45 cases); Young's modulus 18% low and 21% (29 cases); index 1% high and 3% (34 cases); dielectric constant κ 3% low and 37% (76 cases); Tauc gap 13% low and 23% (31 cases, and 1 with no value). Over amorphous materials of all sorts, they were 1% high and 2% for 50 bond lengths, and 1% high and 13% for 53 coordination numbers. No formation energy or thermal conductivity was compared.", "properties": {"density": {"bar": "met", "least_change_taken_as_resolved": "12%"}, "Young's modulus": {"bar": "missed, with an error in a change of 21% (23% among films), against a bar of 11% and 64% for predicting no change", "least_change_taken_as_resolved": "26%"}, "refractive index": {"bar": "missed, with an error in a change of 4.1% among films, against a bar of 3.5% and 19% for predicting no change", "least_change_taken_as_resolved": "7%"}, "dielectric constant κ": {"bar": "missed, with an error in a change of 37% (45% among films), against a bar of 15% and 90% for predicting no change", "least_change_taken_as_resolved": "57%"}, "Tauc gap": {"bar": "missed, with an error in a change of 23%, against a bar of 9% and 39% for predicting no change", "least_change_taken_as_resolved": "26%"}, "mean bond length": {"bar": "missed, with an error in a change of 2.7% among films, against a bar of 2% and 22% for predicting no change", "least_change_taken_as_resolved": "4%"}, "mean coordination number": {"bar": "missed, with an error in a change of 13% (15% among films), against a bar of 10% and 69% for predicting no change", "least_change_taken_as_resolved": "17%"}}}, "atoms_in_the_cell": {"B": 3, "Mg": 8, "O": 63, "Si": 20, "Y": 7}, "density_g_per_cm3": 3.054, "youngs_modulus_gpa": 87.55, "mean_coordination": 4.447, "mean_bond_length_angstrom": 1.87, "formation_energy_ev_per_atom": -3.102, "bulk_modulus_gpa": 65.521, "shear_modulus_gpa": 34.271, "failures": [], "structure_from_the_learned_potential": {"cubic_cell_side_angstrom": 10.991, "positions_angstrom": {"B": [[6.029, 7.327, 10.92], [4.902, 8.653, 3.58], [0.776, 1.716, 4.852]], "Mg": [[10.67, 1.149, 2.604], [4.939, 2.808, 8.544], [10.055, 6.38, 6.398], [5.92, 3.686, 0.59], [7.698, 10.668, 3.197], [5.808, 1.758, 3.663], [8.548, 1.313, 10.953], [5.965, 10.137, 9.469]], "O": [[6.18, 0.445, 2.257], [8.551, 10.727, 1.237], [6.498, 0.352, 5.022], [6.233, 3.313, 5.009], [9.195, 8.153, 1.494], [9.044, 10.847, 6.337], [3.74, 3.282, 7.071], [1.448, 9.372, 5.778], [10.752, 1.667, 5.898], [9.072, 0.966, 3.871], [9.585, 5.383, 0.304], [4.673, 10.258, 0.237], [0.392, 2.808, 3.883], [10.38, 1.983, 0.837], [4.061, 1.323, 9.341], [3.483, 3.955, 1.988], [6.202, 10.142, 7.457], [6.982, 4.172, 7.406], [6.579, 8.421, 10.293], [9.615, 0.5, 9.279], [7.791, 3.325, 10.924], [2.083, 1.901, 5.409], [6.229, 3.541, 2.537], [7.339, 5.581, 3.994], [3.064, 10.642, 2.218], [4.123, 0.451, 6.23], [2.265, 10.712, 10.466], [5.149, 4.303, 9.83], [4.716, 5.234, 3.972], [6.167, 1.791, 7.222], [3.296, 5.824, 8.549], [6.902, 6.62, 0.737], [10.823, 5.046, 2.711], [8.101, 5.563, 9.311], [2.143, 4.827, 4.196], [8.714, 8.957, 8.588], [1.289, 3.435, 7.349], [0.781, 6.713, 0.906], [8.48, 2.466, 6.122], [10.12, 8.311, 6.052], [4.802, 6.825, 10.57], [10.194, 9.297, 10.567], [10.904, 10.205, 2.055], [8.157, 6.585, 6.905], [10.937, 5.047, 5.413], [4.605, 1.951, 0.904], [6.617, 0.731, 10.561], [5.834, 6.342, 8.22], [2.592, 8.508, 0.794], [0.783, 0.481, 4.107], [0.904, 4.151, 0.448], [1.918, 1.975, 1.537], [8.316, 8.968, 4.092], [3.878, 1.813, 3.487], [1.174, 8.052, 3.164], [3.057, 6.469, 2.309], [0.884, 7.044, 7.239], [1.965, 1.034, 7.888], [4.193, 8.955, 4.558], [9.808, 3.599, 9.238], [0.254, 9.578, 8.163], [5.713, 8.349, 2.662], [1.366, 2.07, 9.971]], "Si": [[0.841, 2.54, 0.451], [4.679, 5.787, 9.312], [0.561, 8.609, 6.871], [7.259, 5.695, 7.878], [6.979, 2.931, 6.394], [6.191, 4.504, 3.817], [5.683, 0.329, 6.447], [0.038, 5.318, 1.122], [3.35, 5.119, 3.103], [1.879, 7.509, 1.848], [2.534, 0.965, 9.459], [0.508, 4.423, 4.068], [3.437, 2.308, 2.046], [9.932, 9.925, 9.056], [8.81, 4.329, 10.221], [2.465, 2.327, 6.919], [5.562, 0.566, 0.785], [3.084, 10.04, 0.756], [9.743, 9.663, 1.132], [9.241, 1.165, 5.46]], "Y": [[8.611, 7.537, 10.416], [7.968, 9.025, 6.4], [10.743, 2.075, 8.143], [7.628, 7.315, 2.79], [2.928, 10.861, 4.478], [10.826, 9.378, 4.133], [2.217, 5.298, 6.829]]}}, "structure_relaxed_by_dft": {"cubic_cell_side_angstrom": 10.956, "positions_angstrom": {"B": [[5.986, 7.308, 10.932], [4.929, 8.672, 3.613], [0.768, 1.681, 4.809]], "Mg": [[10.6, 1.154, 2.575], [4.948, 2.842, 8.579], [10.016, 6.354, 6.373], [5.972, 3.736, 0.614], [7.679, 10.602, 3.104], [5.802, 1.772, 3.647], [8.547, 1.312, 10.859], [5.965, 10.088, 9.44]], "O": [[6.179, 0.474, 2.233], [8.54, 10.691, 1.191], [6.279, 0.373, 5.029], [6.192, 3.297, 5.021], [9.178, 8.126, 1.488], [8.909, 10.827, 6.328], [3.84, 3.26, 7.019], [1.448, 9.354, 5.73], [10.709, 1.611, 5.855], [8.994, 0.944, 3.85], [9.562, 5.373, 0.281], [4.67, 10.238, 0.242], [0.363, 2.774, 3.838], [10.354, 1.98, 0.81], [4.051, 1.328, 9.305], [3.471, 3.97, 1.99], [6.032, 10.111, 7.431], [6.953, 4.182, 7.406], [6.553, 8.403, 10.311], [9.618, 0.515, 9.224], [7.801, 3.305, 10.864], [2.081, 1.842, 5.332], [6.223, 3.566, 2.554], [7.297, 5.588, 4.061], [3.068, 10.582, 2.229], [3.981, 0.718, 6.344], [2.259, 10.667, 10.45], [5.168, 4.319, 9.851], [4.674, 5.213, 4.019], [6.182, 1.793, 7.268], [3.255, 5.754, 8.573], [6.858, 6.575, 0.771], [10.753, 5.037, 2.698], [8.066, 5.56, 9.288], [2.096, 4.796, 4.182], [8.636, 8.959, 8.559], [1.447, 3.262, 7.279], [0.793, 6.693, 0.892], [8.446, 2.484, 6.079], [10.077, 8.286, 6.015], [4.752, 6.831, 10.574], [10.174, 9.251, 10.501], [10.892, 10.184, 2.016], [8.106, 6.6, 6.887], [10.83, 4.962, 5.407], [4.618, 1.98, 0.886], [6.613, 0.734, 10.492], [5.788, 6.353, 8.225], [2.604, 8.469, 0.795], [0.762, 0.453, 4.045], [0.919, 4.14, 0.448], [1.938, 1.96, 1.513], [8.257, 8.946, 4.079], [3.881, 1.81, 3.461], [1.149, 8.013, 3.157], [3.064, 6.475, 2.346], [0.9, 6.985, 7.164], [1.971, 0.911, 7.865], [4.246, 8.998, 4.609], [9.819, 3.626, 9.147], [0.243, 9.516, 8.109], [5.715, 8.348, 2.681], [1.384, 2.062, 9.923]], "Si": [[0.856, 2.529, 0.434], [4.642, 5.782, 9.325], [0.579, 8.553, 6.819], [7.211, 5.708, 7.866], [6.952, 2.939, 6.403], [6.157, 4.504, 3.857], [5.571, 0.406, 6.494], [0.038, 5.304, 1.109], [3.323, 5.11, 3.124], [1.877, 7.484, 1.846], [2.527, 0.935, 9.421], [0.464, 4.387, 4.052], [3.445, 2.328, 2.023], [9.897, 9.9, 8.996], [8.812, 4.319, 10.151], [2.717, 2.083, 6.82], [5.561, 0.591, 0.758], [3.087, 9.997, 0.756], [9.739, 9.626, 1.095], [9.178, 1.159, 5.441]], "Y": [[8.573, 7.516, 10.383], [7.883, 8.987, 6.376], [10.801, 2.084, 8.067], [7.624, 7.267, 2.795], [2.899, 10.836, 4.415], [10.764, 9.343, 4.101], [2.251, 5.15, 6.835]]}}, "run_times": ["melt and quench on the learned potential PET-MAD-S 1.6 (with VASP's single points, to correct its pressure), 6 runs (98 to 103 atoms): 5,877 to 7,697 s each on 4 vCPUs (AMD EPYC).", "r²SCAN+rVV10 relaxation in VASP, 6 runs (98 to 103 atoms): 305 to 717 s each on 16 vCPUs (AMD EPYC, Intel Xeon).", "r²SCAN response to a field in VASP, 4 runs (98 to 103 atoms): 745 to 1,787 s each on 16 vCPUs (AMD EPYC, Intel Xeon).", "r²SCAN+rVV10 force constants in VASP, 4 runs (98 to 103 atoms): 488 to 739 s each on 16 vCPUs (AMD EPYC, Intel Xeon).", "r²SCAN+rVV10 elastic constants in VASP, 6 runs (98 to 103 atoms): 703 to 1,165 s each on 16 vCPUs (AMD EPYC, Intel Xeon).", "HSE06 levels in VASP, 4 runs (98 to 103 atoms): 232 to 306 s each on 16 vCPUs (AMD EPYC).", "r²SCAN optical spectrum in VASP, 4 runs (98 to 103 atoms): 472 to 926 s each on 16 vCPUs (AMD EPYC, Intel Xeon)."]}